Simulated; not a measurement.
{"material": "amorphous SiO₂/largely crystalline HfO₂ with an oxide layer of 75% Na and 25% Dy", "family": "dipole layers between amorphous silica and largely crystalline hafnia", "design": {"dopant": "Na", "codopant": "Dy", "share": 25}, "added_cations_1e14_per_cm2": {"Dy": 1.81, "Na": 5.44}, "method": "Learned potentials made this structure. NEP89 quenched the two films, and PET-MAD relaxed them, and then, with every mass set to 25 u, melted the middle of the stack at 5000 K, held it at 3200 K for 4.5 ps, cooled it to 1400 K in 9 ps and then to 100 K, and relaxed it. r²SCAN in our DFT code at 500 eV (PAW, Γ point, dipole correction) then relaxed it for up to 12 steps, towards 0.12 eV/Å. Atoms tagged 0 stayed where the potentials put them, and those tagged 2 moved as one body. The undoped stacks' and crystalline oxides' values were calculated beforehand in our DFT code, with the same PAW files. A threshold shift is the vacuum step of a blank, which is the same stack with a layer of HfO₂, less this stack's. The learned potential is poor for open 4f shells, so it melted Y in place of Dy, and only the DFT relaxation tells the two apart. There Dy is trivalent, with its 4f electrons held in the core, so their levels are left out of the gap.", "check_against_measurements": "This method missed its check: for six elements, differences between mean shifts were 0.32 V off, where 0.25 was allowed and predicting no change gives 0.44. That supports a large change's direction, and not its size. The other quantities are unchecked. Measured with Dy alone, in other stacks: about −0.25 V from a 1 nm cap, of which an unknown share reached the interface (Van Elshocht et al., Journal of Vacuum Science and Technology B 27, 209, 2009). No measured shift was compared for Na.", "limits": "There is no silicon channel, gate metal or fixed charge, and the layer was put at the interface by hand. The potentials have no explicit long-range electrostatics. PET-MAD's energies favour large dipoles more than r²SCAN's do, so it probably exaggerates differences between layers. The slab's free faces can set its gap. The melt's height is fixed by an assumed volume for each oxide, which the added thickness mostly repeats.", "note": "This is one small glass. Its step scatters from glass to glass by 0.6 to 1.2 V, depending on the layer, so only the mean of many is a prediction. A state's shares are as our DFT code divides it among the atoms, and another division would give other shares.", "caution": "Some of these results are doubtful; see the notes after them.", "zero_of_the_shifts": "The blank only adds HfO₂ to HfO₂, which should shift nothing, yet its vacuum step lies 0.26 ± 0.05 V from that of the stack with no layer, for an unknown cause. So the zero of these shifts is unsure by about that much, and those from the blank were mostly more negative than the measured ones.", "threshold_shift_of_all_cells_V": {"mean": -1.34, "standard_error": 0.082, "cells": 127, "mean_from_the_stack_with_no_layer": -1.087}, "r2SCAN": {"vacuum_step_hafnia_less_silica_eV": 0.62, "slab_gap_eV": 3.374, "highest_filled_state_shares": {"O": 0.91, "Si": 0.0, "Hf": 0.05, "Na": 0.04, "Dy": 0.0}, "lowest_empty_state_shares": {"O": 0.69, "Si": 0.19, "Hf": 0.01, "Na": 0.09, "Dy": 0.02}, "threshold_shift_V": -2.478, "largest_force_left_eV_per_angstrom": 0.156, "dopants": {"Dy": {"effective_coordination_number": 5.03, "oxygen_bond_angstrom": 2.245, "share_of_its_oxygens_on_Si": 0.4, "share_of_its_oxygens_on_Hf": 0.7}, "Na": {"effective_coordination_number": 3.98, "oxygen_bond_angstrom": 2.336, "share_of_its_oxygens_on_Si": 0.53, "share_of_its_oxygens_on_Hf": 0.53}}, "Si_O_Si_bridges": 45, "oxygens_on_one_Si": 6, "O_O_bonds": 0}, "structure_from_the_learned_potentials": {"cell_angstrom": [10.5, 10.5, 28.0], "elements": "O O Si O Si O O O O O Si Si O O O O O O O Si O O Si O O O O O Si O O O O Si O Si O Si O O Si O O O Si O O O Si O Si Si Si Si Si O O O O O O O O O Si Si Si Si O Si O Si Hf O O O Hf Hf O O O O O O Hf Hf O O O O O O O O O O O O O O O Hf Hf O O Hf Hf O O Hf Hf O O O Hf O O Hf Hf Hf O Hf O O O O O Hf O O Hf Hf O Hf O O O O Hf Hf O O Hf Hf Na Na O Na O Na Dy Dy O Na O O O Na", "tags": "00010011011110000011101100110101000001010110010010111111110011111000000011221221212122212111122122222211211112222122112211212112221121111212111211111111111111", "positions_angstrom": [[3.497, 2.172, 6.142], [4.709, 10.22, 8.469], [0.591, 2.062, 8.504], [7.473, 2.593, 9.261], [2.102, 1.363, 6.152], [1.678, 7.81, 5.044], [0.811, 2.114, 10.086], [2.968, 3.45, 10.486], [9.574, 1.588, 8.161], [8.658, 0.498, 10.372], [6.851, 4.031, 9.654], [9.305, 5.276, 11.308], [5.579, 3.972, 10.649], [1.025, 2.388, 5.487], [9.637, 4.157, 6.235], [4.038, 8.484, 5.696], [7.383, 0.137, 8.111], [5.687, 0.768, 6.302], [4.854, 8.226, 10.533], [4.102, 4.431, 11.17], [10.205, 5.982, 10.107], [10.448, 8.305, 8.777], [4.562, 1.007, 9.452], [7.96, 4.805, 10.561], [1.365, 6.654, 7.425], [8.922, 6.267, 7.856], [8.273, 7.762, 10.099], [2.314, 7.749, 9.69], [2.509, 8.99, 5.802], [8.965, 9.265, 12.268], [2.26, 10.498, 5.277], [3.077, 0.902, 10.035], [4.19, 7.248, 8.073], [8.236, 1.189, 8.979], [9.948, 6.637, 5.51], [6.011, 10.142, 7.444], [7.526, 5.428, 5.816], [3.888, 7.287, 9.676], [5.747, 3.474, 6.217], [5.063, 1.935, 13.342], [4.978, 2.168, 6.757], [8.971, 6.555, 12.313], [10.11, 4.058, 11.975], [4.911, 2.234, 8.4], [9.001, 5.64, 6.364], [6.704, 7.853, 12.321], [5.216, 6.1, 6.177], [1.629, 1.094, 7.701], [9.988, 2.91, 13.199], [0.963, 3.523, 7.864], [5.1, 8.346, 12.166], [9.418, 7.098, 9.153], [5.687, 0.871, 12.342], [2.251, 2.018, 10.872], [8.202, 7.908, 11.732], [3.813, 5.801, 10.302], [4.122, 7.554, 13.068], [2.168, 1.727, 12.405], [6.573, 4.87, 8.27], [2.074, 9.091, 7.355], [5.077, 9.904, 12.623], [5.569, 1.099, 10.712], [9.805, 1.393, 12.6], [7.297, 0.806, 12.646], [8.701, 0.386, 11.978], [6.244, 4.941, 6.663], [4.938, 7.596, 6.705], [1.471, 7.997, 8.35], [6.199, 8.6, 6.977], [1.042, 6.544, 5.826], [1.518, 5.007, 5.542], [0.704, 3.779, 6.262], [9.858, 9.008, 18.756], [4.626, 10.447, 19.246], [6.345, 6.538, 21.14], [9.845, 4.015, 20.95], [6.322, 3.757, 18.798], [8.095, 5.422, 21.432], [8.091, 9.301, 22.886], [6.421, 7.619, 17.197], [6.345, 4.013, 20.949], [1.116, 5.175, 19.32], [2.844, 6.537, 21.142], [2.767, 7.641, 17.149], [4.594, 5.423, 21.432], [1.093, 0.175, 21.418], [8.098, 6.862, 22.952], [6.426, 2.365, 17.12], [9.844, 1.294, 21.132], [2.994, 10.307, 17.225], [8.077, 10.436, 19.268], [9.614, 2.62, 16.924], [4.612, 5.103, 19.312], [4.592, 9.302, 22.89], [4.594, 6.862, 22.956], [6.346, 5.092, 17.369], [6.342, 9.266, 20.937], [4.593, 4.048, 22.902], [9.845, 6.54, 21.13], [4.592, 1.607, 22.947], [9.845, 9.268, 20.935], [6.345, 8.012, 22.523], [4.617, 6.372, 17.392], [9.847, 7.616, 17.188], [2.844, 9.263, 20.936], [8.041, 6.412, 17.575], [9.867, 3.686, 18.888], [1.195, 2.686, 18.682], [6.369, 10.388, 17.234], [1.093, 5.423, 21.431], [9.845, 8.01, 22.518], [1.095, 4.049, 22.903], [1.094, 1.606, 22.949], [2.824, 5.079, 17.343], [2.844, 8.012, 22.523], [2.843, 1.289, 21.131], [4.568, 6.33, 15.511], [4.65, 1.123, 17.466], [9.844, 2.756, 22.53], [6.344, 2.755, 22.529], [4.464, 2.615, 18.793], [1.151, 6.428, 17.522], [8.093, 4.048, 22.905], [1.085, 7.887, 19.023], [2.842, 4.013, 20.947], [8.071, 5.126, 19.278], [0.779, 5.806, 15.468], [4.592, 0.173, 21.417], [1.089, 6.861, 22.953], [6.344, 1.29, 21.134], [8.072, 1.161, 17.649], [2.854, 3.898, 18.894], [8.094, 1.606, 22.951], [2.85, 8.995, 18.776], [8.114, 7.91, 19.051], [4.589, 7.905, 18.931], [1.086, 10.415, 19.192], [1.093, 9.301, 22.889], [9.834, 4.412, 15.594], [8.094, 0.176, 21.417], [8.372, 5.78, 15.548], [9.882, 5.098, 17.521], [6.334, 8.984, 18.769], [2.844, 2.755, 22.527], [9.764, 7.521, 14.903], [3.927, 8.544, 15.204], [3.362, 2.06, 16.12], [6.374, 6.289, 14.342], [9.709, 10.422, 17.21], [2.869, 6.079, 14.141], [3.098, 2.745, 14.039], [1.129, 1.069, 17.283], [8.724, 3.386, 14.089], [6.67, 2.83, 14.798], [8.12, 2.585, 19.086], [0.716, 3.158, 14.25], [3.823, 4.461, 12.734], [1.688, 5.044, 9.407]]}, "structure_after_r2SCAN": {"cell_angstrom": [10.5, 10.5, 28.0], "elements": "O O Si O Si O O O O O Si Si O O O O O O O Si O O Si O O O O O Si O O O O Si O Si O Si O O Si O O O Si O O O Si O Si Si Si Si Si O O O O O O O O O Si Si Si Si O Si O Si Hf O O O Hf Hf O O O O O O Hf Hf O O O O O O O O O O O O O O O Hf Hf O O Hf Hf O O Hf Hf O O O Hf O O Hf Hf Hf O Hf O O O O O Hf O O Hf Hf O Hf O O O O Hf Hf O O Hf Hf Na Na O Na O Na Dy Dy O Na O O O Na", "tags": "00010011011110000011101100110101000001010110010010111111110011111000000011221221212122212111122122222211211112222122112211212112221121111212111211111111111111", "positions_angstrom": [[3.497, 2.172, 6.142], [4.709, 10.22, 8.469], [0.591, 2.062, 8.504], [7.481, 2.593, 9.25], [2.102, 1.363, 6.152], [1.678, 7.81, 5.044], [0.832, 2.086, 10.078], [2.994, 3.421, 10.413], [9.574, 1.588, 8.161], [8.657, 0.453, 10.338], [6.856, 4.025, 9.648], [9.319, 5.253, 11.264], [5.582, 3.964, 10.625], [1.025, 2.388, 5.487], [9.637, 4.157, 6.235], [4.038, 8.484, 5.696], [7.383, 0.137, 8.111], [5.687, 0.768, 6.302], [4.868, 8.234, 10.502], [4.1, 4.425, 11.11], [10.213, 5.99, 10.076], [10.448, 8.305, 8.777], [4.573, 1.005, 9.456], [7.961, 4.815, 10.528], [1.365, 6.654, 7.425], [8.922, 6.267, 7.856], [8.242, 7.75, 10.06], [2.32, 7.767, 9.687], [2.509, 8.99, 5.802], [8.962, 9.225, 12.232], [2.26, 10.498, 5.277], [3.087, 0.868, 10.015], [4.19, 7.248, 8.073], [8.236, 1.189, 8.979], [9.948, 6.637, 5.51], [6.011, 10.142, 7.444], [7.526, 5.428, 5.816], [3.888, 7.291, 9.672], [5.747, 3.474, 6.217], [5.051, 1.964, 13.29], [4.978, 2.168, 6.757], [8.982, 6.537, 12.263], [10.161, 4.01, 11.822], [4.911, 2.234, 8.4], [9.001, 5.64, 6.364], [6.697, 7.843, 12.288], [5.216, 6.1, 6.177], [1.629, 1.094, 7.701], [10.022, 2.854, 13.054], [0.963, 3.523, 7.864], [5.1, 8.372, 12.134], [9.416, 7.103, 9.146], [5.72, 0.898, 12.337], [2.283, 1.998, 10.854], [8.192, 7.88, 11.694], [3.808, 5.79, 10.241], [4.061, 7.634, 13.011], [2.25, 1.707, 12.383], [6.573, 4.87, 8.27], [2.074, 9.091, 7.355], [5.121, 9.92, 12.599], [5.592, 1.106, 10.696], [9.866, 1.316, 12.514], [7.327, 0.796, 12.604], [8.711, 0.344, 11.944], [6.244, 4.941, 6.663], [4.938, 7.596, 6.705], [1.471, 7.997, 8.35], [6.199, 8.6, 6.977], [1.042, 6.544, 5.826], [1.518, 5.007, 5.542], [0.704, 3.779, 6.262], [10.1, 8.973, 18.404], [4.856, 10.37, 18.887], [6.588, 6.456, 20.788], [10.088, 3.933, 20.598], [6.556, 3.657, 18.5], [8.338, 5.34, 21.08], [8.334, 9.22, 22.534], [6.661, 7.552, 16.817], [6.588, 3.931, 20.596], [1.373, 5.089, 18.972], [3.088, 6.455, 20.79], [3.035, 7.511, 16.791], [4.838, 5.341, 21.08], [1.336, 0.093, 21.066], [8.341, 6.781, 22.6], [6.604, 2.318, 16.82], [10.087, 1.212, 20.78], [3.27, 10.179, 16.826], [8.314, 10.367, 18.891], [9.825, 2.578, 16.626], [4.829, 5.023, 18.933], [4.835, 9.22, 22.538], [4.838, 6.78, 22.603], [6.636, 5.009, 17.089], [6.585, 9.184, 20.585], [4.836, 3.967, 22.549], [10.088, 6.458, 20.778], [4.836, 1.525, 22.595], [10.088, 9.186, 20.583], [6.589, 7.93, 22.171], [4.839, 6.238, 17.086], [10.091, 7.565, 16.879], [3.088, 9.181, 20.584], [8.296, 6.356, 17.313], [10.081, 3.595, 18.572], [1.389, 2.59, 18.41], [6.58, 10.326, 16.88], [1.337, 5.341, 21.079], [10.088, 7.928, 22.165], [1.338, 3.967, 22.551], [1.337, 1.524, 22.597], [3.037, 4.968, 16.985], [3.088, 7.93, 22.171], [3.087, 1.207, 20.779], [4.95, 5.963, 15.207], [4.869, 1.063, 17.179], [10.088, 2.674, 22.178], [6.587, 2.673, 22.177], [4.711, 2.518, 18.543], [1.382, 6.339, 17.23], [8.336, 3.966, 22.553], [1.341, 7.816, 18.676], [3.086, 3.931, 20.595], [8.324, 5.036, 18.965], [0.984, 5.741, 15.171], [4.836, 0.091, 21.064], [1.333, 6.779, 22.6], [6.587, 1.208, 20.782], [8.289, 1.107, 17.277], [3.072, 3.764, 18.531], [8.337, 1.524, 22.599], [3.095, 8.906, 18.423], [8.342, 7.854, 18.723], [4.841, 7.827, 18.577], [1.35, 10.325, 18.822], [1.336, 9.219, 22.537], [10.016, 4.374, 15.338], [8.337, 0.094, 21.065], [8.571, 5.772, 15.278], [10.108, 5.055, 17.237], [6.572, 8.922, 18.409], [3.087, 2.673, 22.174], [10.064, 7.476, 14.627], [3.983, 8.651, 15.074], [3.352, 2.108, 16.088], [6.733, 6.911, 14.502], [9.936, 10.375, 16.851], [3.047, 6.075, 14.118], [3.158, 2.825, 13.996], [1.378, 1.024, 16.957], [8.772, 3.379, 13.911], [6.676, 3.957, 14.986], [8.339, 2.491, 18.754], [0.779, 3.107, 14.061], [3.784, 4.491, 12.651], [1.679, 5.02, 9.444]]}, "notes_on_the_results": {"known_limit": "Where our DFT code holds a lanthanide's 4f shell in the core, it uses pslibrary's PAW files with an added f projector. That projector was set by agreement with VASP, so a repeat in VASP isn't wholly independent. "}, "run_times": ["melt and quench of 2 cells with the learned potential PET-MAD, 64 runs (158 atoms): 2,603 to 5,170 s each on 4 vCPUs (AMD EPYC, Intel Xeon).", "r²SCAN relaxation in our DFT code, 127 runs (158 atoms): 119 to 779 s each on 16 vCPUs (AMD EPYC, Intel Xeon).", "HSE06 single point in our DFT code, 4 runs (158 atoms): 431 to 1,361 s each on 16 vCPUs (AMD EPYC, Intel Xeon)."]}